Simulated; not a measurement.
{"molecule": "Hf(NH2)3", "what": "The cross section and rate for the ionisation of triamidohafnium by electrons, with its polarisability, in the gas", "formula": "H6HfN3", "ligands": {"NH2": "amido"}, "about": "Each species is calculated as one molecule in vacuum, in its lowest form found. Molecules are chosen to fill series, and some have never been made.", "series": ["The ions of M(NH2)3, in the gas", "The ions of Hf(NH2)2X, in the gas", "The ions of HfX3, in the gas", "The ions of HfCp₃₋ₙ(NH2)ₙ, in the gas", "The ions of HfF₃₋ₙ(NH2)ₙ, in the gas", "The ions of HfCl₃₋ₙ(NH2)ₙ, in the gas", "The ions of Hf(NH2)ₙ, in the gas", "The ions of Hf(NH2)₃₋ₙ(NMe2)ₙ, in the gas"], "method": {"structure": "The lowest form found of the neutral, a doublet, from starts that the learned potential OrbMol-v2 proposed. It was relaxed in ωB97X-D3(BJ), in PySCF.", "cross_section": "The binary-encounter-Bethe (BEB) model of Kim and Rudd (Phys. Rev. A 50, 3954), a formula with no fitted constant, on the binding and kinetic energies of Hartree–Fock orbitals from PySCF 2.15.1. Those are in def2-TZVP. The level with the largest share (100%) of the orbital that ωB97X-D3(BJ)'s ion lacks is moved to ωB97M-V's vertical ionisation energy, as is any that lies above that, and the others keep Hartree–Fock's energies, which are often too deep. The rates depend strongly on those levels, so they're rougher than the peak. It's the total over all the ions that a collision gives, but leaves out excitation followed by autoionisation. Orbitals of like energies are listed together. Atoms beyond Ne have that basis uncontracted, and SBKJC core potentials, after Huo and Kim (Chem. Phys. Lett. 319, 576). Ionisation from those cores is left out.", "on_G₀W₀'s_levels": "The same sum, on ωB97X-D3(BJ)'s orbitals in that basis, with their binding energies from PySCF's G₀W₀ (density-fitted, by analytic continuation), and with no level moved. Each estimates a band of the photoelectron spectrum, without spin–orbit coupling, though beyond about 20 eV a real band often breaks up into satellites. Levels that DFT puts deeper than 40 eV only keep DFT's energies, and are marked so. A level's make-up is Löwdin's, in the free atoms' orbitals. Each spin has levels of its own, which only roughly stand for the ion's multiplets.", "dipole_and_polarisability": "ωB97M-V without its VV10 term, in PySCF, with all electrons in x2c-TZVPPall and diffuse functions. The polarisability is the electronic part alone, from the dipole in small static fields."}, "checks_against_measurements": ["On 1 measured peak cross section of a transition metal's compound, BEB on Hartree–Fock's levels is off by 0.30 Å² (2.0%), but that is too few to judge. BEB on G₀W₀'s levels is off by 9.7%.", "The rates, and the cross sections away from the peak, aren't checked.", "On 23 measured first photoelectron bands of transition metals' compounds (mostly closed shells), G₀W₀ is off by a mean of 0.25 eV (2.6%) and at most 0.7 eV, which passes the limit of 5% that was set beforehand. Their deeper levels aren't checked.", "On 16 measured polarisabilities (of hydrides, halides, three metallocenes and OsO4), ωB97M-V is off by a mean of 0.31 Å³ (3.6%), which passes the limit of 6% that was set beforehand, as do its trends. It had no case like this one, so this counts as unchecked."], "vertical_ionisation_energy_eV": {"ωB97M-V": 5.91, "PBE0-D3(BJ)": 5.97, "r²SCAN-D4": 6.02, "B2GP-PLYP-D3(BJ)": 5.9, "CCSD(T)": 5.95}, "Hartree–Fock_orbitals_[binding_eV,kinetic_eV,electrons]": [[6.4, 22.5, 1, "moved to the ionisation energy"], [10.1, 36.1, 1], [10.4, 37.1, 3], [10.8, 38.2, 2], [13.8, 44.3, 4], [14.9, 39.1, 2], [16.9, 34.5, 6], [29.4, 50.0, 6], [42.7, 44.4, 1], [44.0, 42.7, 5], [80.3, 33.1, 2], [422.1, 601.9, 6]], "BEB_cross_section_Å²": {"8 eV": 0.61, "10 eV": 1.1, "12 eV": 1.98, "15 eV": 3.46, "20 eV": 6.11, "30 eV": 9.58, "50 eV": 12.3, "70 eV": 12.8, "100 eV": 12.4, "200 eV": 9.86, "500 eV": 5.81, "1000 eV": 3.52}, "its_peak": {"eV": 72, "Å²": 12.8}, "BEB_rate_coefficient_for_Maxwellian_electrons_m³_per_s": {"kT = 2 eV": {"value": 1.5e-15, "with_the_methods'_highest_and_lowest_ionisation_energies": [1.4e-15, 1.5e-15]}, "kT = 3 eV": {"value": 6.6e-15, "with_the_methods'_highest_and_lowest_ionisation_energies": [6.3e-15, 6.6e-15]}, "kT = 5 eV": {"value": 2.7e-14, "with_the_methods'_highest_and_lowest_ionisation_energies": [2.7e-14, 2.7e-14]}, "kT = 10 eV": {"value": 1.1e-13, "with_the_methods'_highest_and_lowest_ionisation_energies": [1.1e-13, 1.1e-13]}}, "on_G₀W₀'s_levels": {"G₀W₀_levels_[binding_eV,kinetic_eV,electrons,make-up]": [[5.7, 22.7, 1, "60% Hf 5d, 37% Hf 6s"], [9.4, 38.4, 2, "98% N 2p"], [9.7, 38.1, 4, "82% N 2p"], [12.5, 45.5, 4, "72% N 2p"], [13.6, 39.5, 2, "71% N 2p"], [16.0, 35.3, 6, "64% N 2p, 32% H 1s"], [25.5, 50.7, 6, "61% N 2s, 29% H 1s"], [39.4, 43.1, 4, "98% Hf 5p"], [40.1, 42.7, 2, "96% Hf 5p", "DFT's"], [72.0, 33.5, 2, "97% Hf 5s", "DFT's"], [391.0, 601.4, 6, "100% N 1s", "DFT's"]], "BEB_cross_section_Å²": {"8 eV": 0.695, "10 eV": 1.37, "12 eV": 2.56, "15 eV": 4.46, "20 eV": 7.51, "30 eV": 11.3, "50 eV": 14.2, "70 eV": 14.6, "100 eV": 14.1, "200 eV": 11.0, "500 eV": 6.45, "1000 eV": 3.9}, "its_peak": {"eV": 68, "Å²": 14.7}, "BEB_rate_coefficient_for_Maxwellian_electrons_m³_per_s": {"kT = 2 eV": 1.9e-15, "kT = 3 eV": 8.2e-15, "kT = 5 eV": 3.4e-14, "kT = 10 eV": 1.3e-13}, "agreement": "Its first level, at 5.75 eV, is 3% below ωB97M-V's vertical ionisation energy. Its peak is 14% above that on Hartree–Fock's levels, and its rate at kT = 3 eV is 25% above theirs."}, "in_ωB97M-V": {"dipole_moment_D": 0.01, "mean_polarisability_Å³": 12.5}, "atoms_in_ωB97X-D3(BJ)_Å": "Hf 0.000 0.000 0.000; N -0.742 -1.186 1.490; H -0.455 -2.134 1.698; H -1.464 -0.930 2.152; N 1.472 -0.705 -1.230; H 1.904 -1.619 -1.181; H 1.899 -0.203 -1.998; N -0.732 1.891 -0.261; H -0.431 2.554 -0.964; H -1.460 2.330 0.287", "run_times": ["ωB97X-D3(BJ) relaxations of a neutral species, with its vibrations, and its single points in four functionals and with spin–orbit coupling, and its ions at that structure, its Hartree–Fock orbitals and its dipole in small fields, in PySCF (10 atoms): 1,112 s on 4 vCPUs (Intel Xeon).", "ωB97X-D3(BJ) single points of a neutral and its cation, with the neutral's Hartree–Fock orbitals and G0W0 levels, in PySCF (10 atoms): 33 s on 4 vCPUs (AMD EPYC)."]}